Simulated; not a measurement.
{"formula": "BaMgF4", "space_group": "Cmc2_1", "property": "the bulk modulus, at the volume where the RPA's energy is least", "method": {"name": "the RPA on the bulk modulus, starting from the crystal as relaxed in r²SCAN", "program": "VASP 6.6.1; our DFT code", "in_general": "Exact exchange plus correlation in the random-phase approximation (RPA), on r²SCAN's orbitals, at five volumes, without vibrations. The ground state's own method gives the curve's shape. Against measurements listed by Goldzak et al. (2022) and Levämäki et al. (2014), it missed on average by 2% for seven simple insulators, 4% for ten nonmagnetic transition metals and 7% for five soft metals. r²SCAN missed by 3, 8 and 6%. VASP gives the exchange and correlation energies, or our DFT code for a soft metal, and in a check the other repeats them. Our own scripts choose the cells, combine and extrapolate the runs, and fit the curve.", "caveats": ["The error is judged from the energies' scatter and their changes with the settings, and from the error of the volume, on which a modulus depends steeply. It leaves out the RPA's own error."]}, "notes": ["VASP calculated the energy by the RPA, with exact exchange, on r²SCAN's orbitals, at 13.10, 13.77, 14.48, 15.22 and 16.00 Å³ per atom. The cell's shape changes as it does under a slight pressure in r²SCAN. At each volume, r²SCAN relaxed the atoms.", "The error is judged from the energies' scatter and their changes with the settings, and from the error of the volume, on which a modulus depends steeply. It leaves out the RPA's own error. The calculations went as far as 32 k-points."], "caution": "Some of these results are doubtful; see the notes after them.", "structure": {"cell": {"a": 4.126, "b": 14.478, "c": 5.817}, "sites": [["Ba", "4a", 0, 0.1479, 0], ["Mg", "4a", 0, 0.4141, 0.0365], ["F", "4a", 0, 0.079, 0.5452], ["F", "4a", 0, 0.3039, 0.2337], ["F", "4a", 0, 0.333, 0.7719], ["F", "4a", 0, 0.4754, 0.3462]], "relaxed_in": "r²SCAN", "starting_structure": "a measured one from the Crystallography Open Database"}, "values": {"bulk_modulus_by_the_RPA_in_GPa": null}, "notes_on_the_results": {"notes": ["Bulk modulus by the RPA: 55 ± 14 GPa, at zero pressure and without vibrations. That is at 14.60 Å³ per atom, where its energy is least.", "This result is too unsure to count as a result, since its error is over 15% of the modulus.", "From the same cells r²SCAN gives 57 GPa, at its own 14.48 Å³ per atom. The two methods' own moduli differ by no more than the error, so this doesn't settle which is the larger.", "Both methods' values here are for a cell whose shape is free, which is Reuss's bound. This crystal yields unevenly, so in r²SCAN Hill's mean, which a ground state's stiffness gives, is about 6% higher. That difference comes from the definition, and not from the method.", "At those volumes the RPA's energy lies 30, 13, 0, 6 and 22 meV per atom above the lowest of them, and r²SCAN's figures are 26, 6, 0, 6 and 25.", "r²SCAN's curve is scaled and tilted to fit the RPA's energies, which scatter about it by 2.3 meV per atom. The symmetry is kept, so nothing here tests whether the crystal is stable."]}, "run_times": {"this_calculation": ["Our DFT code, r²SCAN relaxation in a fixed cell, 10 runs (12 atoms, 216 k-points): from 10 s (1 step) to 51 s (6 steps) on 16 vCPUs, summing to 5.7 min."]}}